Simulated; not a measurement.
{"formula": "Ni5SnS", "space_group": "P4/mmm", "property": "electric field gradients and quadrupole couplings", "method": {"name": "r²SCAN", "program": "our DFT code", "known_error": "In our tests on 74 crystals, none a known magnet or with a U, 83 quadrupole couplings lay typically 10% from the measured ones, but small ones can be far off, and in four salts with nearly degenerate d orbitals Fe's Mössbauer splittings were mostly 1.6 to 3 times too large."}, "notes": ["The gradients are for atoms at rest. Vzz is the tensor's principal value of largest size. A coupling is the size of eQVzz/h, for the isotope's tabulated quadrupole moment Q (Stone, IAEA, INDC(NDS)-0833, 2021). A site's number counts its element's sites in the structure's order.", "Spin–orbit coupling is left out, which can move the gradients at and beside Sn. In our tests it moved some heavy elements' by next to nothing, and Bi's in Bi₂Se₃ by over half.", "The gradients are those of the magnetic state, whose order, uneven filling of the orbitals or slight distortion can give a site a gradient or an asymmetry that the structure's symmetry forbids. Where it makes a site's atoms differ, the largest is given. An NQR line leaves out the hyperfine field of that order, which would split it."], "caution": "Some of these results are doubtful; see the notes after them.", "values": {"sites": {"Ni1": {"Vzz_1e21_V_per_m2": -0.58, "asymmetry": 0.0, "isotope": "61Ni", "quadrupole_coupling_size_MHz": 2.26, "highest_NQR_line_MHz": 1.13}, "Ni2": {"Vzz_1e21_V_per_m2": -1.74, "asymmetry": 0.53, "isotope": "61Ni", "quadrupole_coupling_size_MHz": 6.8, "highest_NQR_line_MHz": 3.55}, "Sn": {"Vzz_1e21_V_per_m2": -1.14, "asymmetry": 0.0}, "S": {"Vzz_1e21_V_per_m2": 2.99, "asymmetry": 0.0, "Vzz_axis": "along c", "isotope": "33S", "quadrupole_coupling_size_MHz": 5.01, "highest_NQR_line_MHz": 2.51}}}, "structure": {"cell": {"a": 3.681, "c": 6.309}, "sites": [["Ni", "1a", 0, 0, 0], ["Ni", "4i", 0, 0.5, 0.2974], ["Sn", "1c", 0.5, 0.5, 0], ["S", "1b", 0, 0, 0.5]], "relaxed_in": "r²SCAN", "starting_structure": "a calculated one from the Alexandria database"}, "ground_state": {"method": "r²SCAN", "program": "our DFT code", "energy_above_hull_meV_per_atom": 38, "magnetic_order": "ferromagnetic", "kind_of_order_is_decided_in_this_method": false}, "notes_on_the_results": {"notes": ["By Löwdin's projections, S's p orbital along the axis of Vzz holds 1.49 electrons, and the two across it 1.56 each on average. These counts move charge from anions to cations, so they compare only between sites with like neighbours, and to about 0.03 electron. In our tests an imbalance of under 0.2 electron followed the gradient poorly.", "The gradient at Ni1 and Ni2 is less sure than the known error says. In our repeats of gradients over 0.3 × 10²¹ V/m² that passed our other checks, our DFT code's and VASP's sizes differed by over a quarter at 17 of 48 sites of Ni and 12 of 44 of Ir, against 4% of all others.", "At Ni1, Ni2 and Sn, a coarser mesh of k-points may change the gradient by up to a quarter, or by 0.04 × 10²¹ V/m² where it is small.", "The remaining notes are on the crystal's structure and ground state.", "The magnetic order is undecided, since the lowest states are too close to rank with confidence. DFT often gives a metal weak moments that the real one lacks, so this one's may not be real."]}, "run_times": {"this_property": ["Our DFT code, r²SCAN single point with electric field gradients, 2 runs (7 atoms, spin-polarised): 33 s (2,016 k-points) and 67 s (4,356 k-points) on 16 vCPUs (AMD EPYC).", "Our DFT code, r²SCAN single point (7 atoms, 1,024 k-points, spin-polarised): 71 s on 4 vCPUs (AMD EPYC).", "Together these used 31 vCPU-minutes."]}}